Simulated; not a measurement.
{"formula": "W2CrRh9", "space_group": "P4/mmm", "property": "relaxed structure and formation energy", "method": {"name": "r²SCAN", "program": "dft", "known_error": "On magnetic metals in our tests, it missed measured formation enthalpies by 0.08 eV per atom and volumes by 2% on average. Its competing phases and elements may have used any of our builds. Put on one zero, their energies agreed within 0.13 meV per atom in nine of ten, but about one magnetic run in fifty ended in another state."}, "notes": ["A learned potential took the relaxation's first steps, and DFT finished it. No distortion of lower symmetry was looked for, except any that an order of spins or orbitals brings, so the crystal may be unstable against one.", "The values with spin–orbit coupling rest on a further run, with no atom moved and the spins started along c. All the others leave it out.", "The hull is built from a list of measured and predicted phases of these elements, in the same method. Most of those were relaxed by a learned potential and then loosely by DFT, which in a few left the potential's cell as it was.", "In our tests the cohesive energies of 22 transition metals missed by 0.4 eV per atom on average, and a compound carries its elements' errors in proportion.", "The states at the Fermi level are averaged over about 0.1 eV.", "A label such as Rh1 counts that element's sites, in the structure's order.", "The formation energy is relative to bcc W, antiferromagnetic bcc Cr and fcc Rh.", "Our list of phases has no other structure of this formula, so none was compared.", "r²SCAN puts the magnetic metals Cr, Fe and Co too low in energy beside many of their compounds, so one that has been made can seem unstable, most of all where that element is among its competing phases. In our tests, the formation energies of CoSb, Co₂P, Zr₂Co, HfCo₂, FeGe, FeSi and Cr₃Si lay about 0.1 to 0.2 eV per atom above measured ones, but those of Pt's alloys with Cr or Fe (CrPt₃, FePt, FePt₃ and Fe₃Pt) lay about as far below.", "r²SCAN can give a metal moments that are too large, or that the real one lacks, and can choose the wrong order."], "caution": "Some of these results are doubtful; see the notes after them.", "values": {"formation_energy_eV_per_atom": -0.223, "energy_above_hull_meV_per_atom": 15, "cohesive_energy_eV_per_atom": 5.92, "band_gap_eV": 0.0, "states_at_fermi_level_per_eV_per_atom": 0.72, "unenhanced_sommerfeld_coefficient_mJ_per_K2_per_mol_of_atoms": 1.7, "density_g_per_cm3": 13.33, "volume_Å3_per_atom": 13.97, "magnetic_order": "ferromagnetic", "kind_of_order_is_decided_in_this_method": false, "net_moment_μB_per_formula_unit": 2.51, "formation_energy_with_spin_orbit_eV_per_atom": -0.217, "band_gap_with_spin_orbit_eV": 0.0, "states_at_fermi_level_with_spin_orbit_per_eV_per_atom": 0.73, "dimensions_of_bonding": 3, "is_polar": false, "nearest_neighbours_Å": {"W–Rh": 2.64, "Rh–Rh": 2.69, "Cr–Rh": 2.71}, "neighbours": {"W": "12 Rh (4 at 2.64, 4 at 2.71 and 4 at 2.75 Å) [cuboctahedron]", "Cr": "12 Rh (4 at 2.71 and 8 at 2.72 Å) [cuboctahedron]", "Rh1": "4 Cr at 2.71 Å and 8 Rh at 2.72 Å [cuboctahedron]", "Rh2": "8 Rh (4 at 2.69 and 4 at 2.71 Å) and 4 W at 2.75 Å [cuboctahedron]", "Rh3": "8 Rh at 2.69 Å and 4 W at 2.71 Å [cuboctahedron]", "Rh4": "2 W at 2.64 Å, 8 Rh (2 at 2.69, 4 at 2.71 and 2 at 2.72 Å) and 2 Cr at 2.72 Å [cuboctahedron]"}, "shortest_distances_of_other_pairs_Å": {"W–Cr": 3.75, "W–W": 3.83, "Cr–Cr": 3.83}, "lowest_mixture_of_other_formulas": [{"formula": "WRh3", "space_group": "P6_3/mmc", "share_of_atoms": 0.667, "formation_energy_eV_per_atom": -0.28, "structure_is_from": "the Materials Project"}, {"formula": "CrRh3", "space_group": "Pm-3m", "share_of_atoms": 0.333, "formation_energy_eV_per_atom": -0.155, "structure_is_from": "the Materials Project"}], "energy_above_that_mixture_meV_per_atom": 15}, "structure": {"cell": {"a": 3.827, "c": 11.445}, "sites": [["W", "2g", 0, 0, 0.3278], ["Cr", "1a", 0, 0, 0], ["Rh", "1c", 0.5, 0.5, 0], ["Rh", "2e", 0, 0.5, 0.5], ["Rh", "2h", 0.5, 0.5, 0.3347], ["Rh", "4i", 0, 0.5, 0.1695]], "relaxed_in": "r²SCAN", "before_relaxation": {"source": "a calculated one from the Alexandria database", "space_group": "P4/mmm", "cell": {"a": 3.857, "c": 11.538}, "sites": [["W", "2g", 0, 0, 0.328], ["Cr", "1a", 0, 0, 0], ["Rh", "1c", 0.5, 0.5, 0], ["Rh", "2e", 0, 0.5, 0.5], ["Rh", "2h", 0.5, 0.5, 0.334], ["Rh", "4i", 0, 0.5, 0.1674]]}}, "notes_on_the_results": {"notes": ["The magnetic order is undecided, since the lowest states are too close to rank with confidence."]}, "run_times": {"relaxation_and_ground_state": ["The learned potential PET-OMat, first guess at the structure, which DFT may not use (12 atoms): 9 s on 4 vCPUs (Intel Xeon).", "r²SCAN single point, 3 runs (12 atoms, spin-polarised): from 24 s (50 k-points) to 46 s (400 k-points, light settings) on 4 vCPUs (Intel Xeon), summing to 99 s.", "r²SCAN single point, 10 runs (spin-polarised): from 10 s (24 atoms, 128 k-points, light settings) to 75 s (48 atoms, 162 k-points) on 16 vCPUs, summing to 4.4 min.", "r²SCAN relaxation, 4 runs (spin-polarised): from 20 s (12 atoms, 648 k-points, 3 steps) to 1.8 min (48 atoms, 162 k-points, 3 steps) on 16 vCPUs, summing to 4.2 min.", "r²SCAN single point with band energies (12 atoms, 648 k-points, bands at 126 k-points, spin-polarised): 19 s on 16 vCPUs (AMD EPYC).", "r²SCAN single point with density of states (12 atoms, 128 k-points, 1,024-point k-mesh for the density of states, spin-polarised): 13 s on 16 vCPUs (AMD EPYC).", "r²SCAN+SOC single point with density of states (12 atoms, 128 k-points, 1,024-point k-mesh for the density of states): 36 s on 16 vCPUs (AMD EPYC).", "Together these used 2.7 vCPU-hours."]}}